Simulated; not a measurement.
{"formula": "C12H8N2O7S", "space_group": "Cc", "property": "relaxed structure and formation energy", "method": {"name": "r²SCAN+rVV10", "program": "dft", "known_error": "On molecular and organic crystals with hydrogen in our tests, none with a Hubbard U, it put 14 formation energies 0.1 eV per atom below their measured enthalpies, and made volumes 5% too small, on average. Its competing phases and elements may have used any of our builds. Put on one zero, their energies agreed within 0.13 meV per atom in nine of ten, but about one magnetic run in fifty ended in another state."}, "notes": ["A learned potential took the relaxation's first steps, and DFT finished it. No distortion of lower symmetry was looked for, except any that an order of spins or orbitals brings, so the crystal may be unstable against one.", "The hull is built from a list of measured and predicted phases of these elements, in the same method. Most of those were relaxed by a learned potential and then loosely by DFT, which in a few left the potential's cell as it was.", "The formation energy leaves out zero-point energy, which matters with so much hydrogen.", "The cohesive energy is relative to free atoms, and not to free molecules.", "An organic compound can lie far above the hull and still keep, since its bonds change only over high barriers.", "The groups are judged by their atoms' distances, and leave out bonds to metals.", "A label such as C1 counts that element's sites, in the structure's order.", "The formation energy is relative to graphite, H₂ molecules, O₂ molecules, N₂ molecules and orthorhombic S₈.", "Our list of phases has no other structure of this formula, so none was compared.", "In a crystal of molecules, the gap in r²SCAN+rVV10 was typically 35 to 45% narrower than by G₀W₀ in our tests."], "values": {"formation_energy_eV_per_atom": -0.202, "energy_above_hull_meV_per_atom": 466, "cohesive_energy_eV_per_atom": 5.0, "band_gap_eV": 2.89, "gap_is_direct": false, "least_direct_gap_eV": 2.97, "density_g_per_cm3": 1.72, "volume_Å3_per_atom": 10.42, "magnetic_order": "none", "covalent_groups_of_non_metals_per_formula_unit": {"C12H8N2O7S": 1}, "dimensions_of_bonding": 0, "is_polar": true, "nearest_neighbours_Å": {"C–H": 1.08, "O–N": 1.22, "C–C": 1.38, "C–O": 1.4, "O–S": 1.43}, "neighbours": {"C1 and C9": "2 C at 1.39 Å and 1 N at 1.45 to 1.47 Å", "C2, C3, C5, C6, C8, C10, C11 and C12": "1 H at 1.08 Å and 2 C at 1.38 to 1.39 Å (C–C–C 117 to 120°)", "C4": "2 C at 1.39 Å and 1 O at 1.40 Å", "C7": "2 C at 1.39 Å (122° apart) and 1 S at 1.76 Å", "H1, H2, H3, H4, H5, H6, H7 and H8": "1 C at 1.08 Å", "O1, O2, O3 and O5": "1 N at 1.22 to 1.23 Å", "O4": "1 C at 1.40 Å and 1 S at 1.61 Å (C–O–S 123°)", "O6 and O7": "1 S at 1.43 Å", "N1 and N2": "2 O at 1.22 to 1.23 Å (123 to 124° apart) and 1 C at 1.45 to 1.47 Å", "S": "3 O (2 at 1.43 and 1 at 1.61 Å, the nearest two 121° apart) and 1 C at 1.76 Å"}, "lowest_mixture_of_other_formulas": [{"formula": "NH4HCO3", "space_group": "Pccn", "share_of_atoms": 0.5, "formation_energy_eV_per_atom": -0.965, "structure_is_from": "the Materials Project"}, {"formula": "C", "share_of_atoms": 0.3}, {"formula": "CO2", "space_group": "Pa-3", "share_of_atoms": 0.1, "formation_energy_eV_per_atom": -1.384, "structure_is_from": "the Materials Project"}, {"formula": "C3H3O3N3", "space_group": "C2/c", "share_of_atoms": 0.067, "formation_energy_eV_per_atom": -0.711, "structure_is_from": "the Materials Project"}, {"formula": "S", "share_of_atoms": 0.033}], "energy_above_that_mixture_meV_per_atom": 466}, "structure": {"cell": {"a": 7.862, "b": 8.682, "c": 18.387, "beta": 94.72}, "sites": [["C", "4a", 0, 0.0315, 0], ["C", "4a", 0.0098, 0.4356, 0.3205], ["C", "4a", 0.1027, 0.3163, 0.0534], ["C", "4a", 0.119, 0.2437, 0.2445], ["C", "4a", 0.1332, 0.0374, 0.0542], ["C", "4a", 0.1482, 0.3697, 0.2902], ["C", "4a", 0.1829, 0.1823, 0.0799], ["C", "4a", 0.3194, 0.2493, 0.7556], ["C", "4a", 0.3487, 0.1271, 0.8036], ["C", "4a", 0.4159, 0.3374, 0.4726], ["C", "4a", 0.4574, 0.3151, 0.7254], ["C", "4a", 0.4686, 0.1946, 0.4997], ["H", "4a", 0.0265, 0.4671, 0.8572], ["H", "4a", 0.1443, 0.4274, 0.0747], ["H", "4a", 0.1941, 0.0668, 0.5753], ["H", "4a", 0.1919, 0.2937, 0.7434], ["H", "4a", 0.2767, 0.4118, 0.3033], ["H", "4a", 0.3119, 0.3474, 0.4307], ["H", "4a", 0.4062, 0.0913, 0.4782], ["H", "4a", 0.4415, 0.4145, 0.6902], ["O", "4a", 0.0225, 0.2337, 0.4948], ["O", "4a", 0.0642, 0.1274, 0.8249], ["O", "4a", 0.2251, 0.0492, 0.3771], ["O", "4a", 0.2571, 0.1594, 0.2224], ["O", "4a", 0.3254, 0.3767, 0.924], ["O", "4a", 0.4035, 0.3564, 0.1528], ["O", "4a", 0.469, 0.0769, 0.1462], ["N", "4a", 0.2032, 0.0644, 0.8376], ["N", "4a", 0.446, 0.3806, 0.9706], ["S", "4a", 0.3486, 0.1993, 0.1496]], "relaxed_in": "r²SCAN+rVV10", "before_relaxation": {"source": "a measured one from the Crystallography Open Database", "space_group": "Cc", "cell": {"a": 7.891, "b": 8.798, "c": 18.829, "beta": 94.6}, "sites": [["C", "4a", 0, 0.0321, 0], ["C", "4a", 0.0159, 0.4186, 0.3181], ["C", "4a", 0.0994, 0.3093, 0.0545], ["C", "4a", 0.1138, 0.2286, 0.2421], ["C", "4a", 0.1286, 0.0354, 0.0535], ["C", "4a", 0.1494, 0.3498, 0.287], ["C", "4a", 0.1791, 0.1774, 0.0804], ["C", "4a", 0.3185, 0.2567, 0.7554], ["C", "4a", 0.3541, 0.1384, 0.8024], ["C", "4a", 0.4187, 0.3382, 0.4735], ["C", "4a", 0.4524, 0.3251, 0.7245], ["C", "4a", 0.4702, 0.2001, 0.501], ["H", "4a", 0.0351, 0.4973, 0.8494], ["H", "4a", 0.134, 0.4054, 0.0735], ["H", "4a", 0.181, 0.0554, 0.5716], ["H", "4a", 0.205, 0.2904, 0.7446], ["H", "4a", 0.2626, 0.3854, 0.2964], ["H", "4a", 0.3288, 0.3447, 0.4368], ["H", "4a", 0.4162, 0.1099, 0.4831], ["H", "4a", 0.4332, 0.407, 0.692], ["O", "4a", 0.0201, 0.2279, 0.492], ["O", "4a", 0.0705, 0.1284, 0.8256], ["O", "4a", 0.2393, 0.0368, 0.3773], ["O", "4a", 0.2501, 0.1435, 0.2174], ["O", "4a", 0.325, 0.3823, 0.9235], ["O", "4a", 0.3916, 0.3459, 0.155], ["O", "4a", 0.4628, 0.0731, 0.1429], ["N", "4a", 0.2111, 0.0725, 0.8376], ["N", "4a", 0.4438, 0.384, 0.9692], ["S", "4a", 0.3407, 0.1903, 0.1489]]}}, "measured": ["Measured at 100 K: a = 7.891 Å, b = 8.798 Å, c = 18.829 Å and β = 94.60° (Vembu et al., Acta Crystallographica C, 2004; COD 2013928). The relaxed volume is 4.0% smaller. In the measured cell, the relaxed fractional coordinates put every atom but H within 0.19 Å of its measured place, and every H within 0.31 Å. A measured place of H is often rough, above all where it was found with X-rays, which hardly see H and put it too near the atom that it is bonded to."], "notes_on_the_results": {"notes": ["The strongest bonds, judged by their lengths, form separate C₁₂H₈O₇N₂S groups, and the shortest contact between those is H–O at 2.12 Å. Between atoms other than H it is O–N at 2.93 Å.", "No moments survive from a start with parallel spins.", "The band gap is indirect, from Γ to the zone-boundary point k = (0, 1, 0). The least direct gap lies at the zone-boundary point k = (0.5, 0.5, 0). Here k is in the reciprocal axes of the conventional cell."]}, "run_times": {"relaxation_and_ground_state": ["The learned potential PET-MAD, first guess at the structure, which DFT may not use (60 atoms): 38 s on 4 vCPUs (AMD EPYC).", "r²SCAN+rVV10 single point (60 atoms, 16 k-points, spin-polarised): 12 s on 16 vCPUs (AMD EPYC).", "r²SCAN+rVV10 relaxation, 2 runs (60 atoms): 27 s (16 k-points, 13 steps) and 33 s (72 k-points, 2 steps) on 16 vCPUs (AMD EPYC).", "r²SCAN+rVV10 single point with band energies, 3 runs (60 atoms, 16 k-points): from 15 s (bands at 10 k-points) to 27 s (bands at 51 k-points) on 16 vCPUs (AMD EPYC), summing to 67 s.", "Together these used 40 vCPU-minutes."]}}